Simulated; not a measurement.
{"property": "capture of carriers at a defect's level", "host": "Hf₀.₅Zr₀.₅O₂ in hafnia's polar orthorhombic form, with Hf and Zr in alternate (001) planes", "formula": "HfZrO4", "space_group": "Pc", "defect": "Sc on a site of Hf next to Si on a site of Hf", "symbol": "Sc_Hf–Si_Hf", "level": "(+1/0)", "series": ["Capture at the levels of Sc_Hf–Si_Hf in Hf₀.₅Zr₀.₅O₂ in hafnia's polar orthorhombic form, with Hf and Zr in alternate (001) planes", "Capture at the (+1/0) level of Sc_Hf in Hf₀.₅Zr₀.₅O₂ in hafnia's polar orthorhombic form, with Hf and Zr in alternate (001) planes, alone and with a neighbouring defect", "Capture at the (+1/0) level of Si_Hf in Hf₀.₅Zr₀.₅O₂ in hafnia's polar orthorhombic form, with Hf and Zr in alternate (001) planes, alone and with a neighbouring defect"], "method": "Every value is calculated by DFT, and not measured, in our plane-wave PAW DFT code. Each is under its method's name: the screened hybrid HSE06; DD-r²SCAN, which is r²SCAN with a share of 1/ε∞ = 0.205 of unscreened exact exchange; the middle-range hybrid HISS; or plain r²SCAN, whose gap is too narrow. The cell has 144 sites, on r²SCAN's lattice, with one mean-value k-point and smooth cutoffs centred on 510 eV (HSE06 and HISS) and 540 eV (DD-r²SCAN and r²SCAN). Each charge's start came from a search of many sites, shapes and spins in r²SCAN and HSE06, on an earlier build. HSE06 relaxed those starts. To find two states that a downhill path joins, one charge's structure is then given the other charge and relaxed. Each method relaxed both states at those spins, and followed each along the line through the minima, with closed shells kept unpolarised. Lower electronic states were searched for at both minima's structures, and not at the other points. The points take a looser SCF tolerance than the default, which moved a test's energy by under 0.2 meV. Where the carrier leaves its orbital on the defect, the difference of the two curves is extended as a straight line. Levels have Kumagai and Oba's correction (Phys. Rev. B 89, 195205), and count from that method's own band edges. The ions beyond the cell are added, as a second vibration that a point charge displaces, to the relaxation energies, Huang–Rhys factors, light, barriers and cross-sections. Cross-sections follow Alkauskas, Yan and Van de Walle (Phys. Rev. B 90, 075202), on each method's anharmonic curves. All take HSE06's electron–phonon coupling with the bands within 26 meV of the edge, uncorrected for the cell's charge, and a point charge's Sommerfeld factor at HSE06's harmonic mean mass. That analysis is by our own code. There is no spin–orbit coupling, dispersion term, vibrational entropy or narrowing of the gap by vibrations.", "lab_check": {"result": "This kind missed most of the marks that were set before it was compared with measurements. Only its levels passed. The figures are HSE06's, mostly for Si, Ge and GaN, and no gate oxide or silicon nitride was checked.", "levels": "Passed in HSE06 and DD-r²SCAN, and missed in the other two. 55 of 57 were found, and missed by 0.13 eV on average (10% of the gap), and by up to 0.67. DD-r²SCAN's missed by 0.13, HISS's by 0.18 and r²SCAN's by 0.28. Differences within a host missed by 0.14 eV, which is 90% of their mean size, though those over 0.2 eV had the right sign in 93% of pairs. The only three in oxides (Ga₂O₃ and ZnO) were all about 0.4 eV too shallow (34 to 71% of their depth). HSE06's gaps of GaN and AlN are 8% too narrow, and the other hybrids' 5 to 16% too wide. Oxides' gaps may be further off.", "relaxation_energies": "Missed. 20 were too large by 0.17 eV on average (53% of the measured mean), as an offset and not a factor, and the other hybrids' were larger still. In GaN about 0.07 eV of that comes from how the measured ones are defined. Changes within a host were good to 28%, and those over 0.1 eV had the right sign in 96% of pairs. Ten phonon energies were 37% too low, largely as they leave out the ions beyond the cell.", "light": "Missed. All 16 energies were too low, by 0.45 eV on average (17%; DD-r²SCAN's missed by 12% and HISS's by 11%) and by up to 1.3 in ZnO, though changes over 0.2 eV within a host all had the right sign. Ten widths in GaN were within 11% on average, but their order was unreliable.", "cross_sections": "Missed badly. 30 of 44 got a value. The 16 that release under three times their relaxation energy were off by a median factor of 10, and by up to 10⁵. The other 14 were off by a median factor of about 6,000, and by up to 10¹⁰ or more, nearly all too low, as were all 7 at attractive centres.", "barriers": "Missed. The cross-sections' own had a value for only 11, which missed by 0.02 eV on average, or as much as their size. Of the 16 classical barriers on the curves, 8 were under 0.1 eV, and the rest were 0.12 to 2.3 eV. So a high barrier or a small cross-section here doesn't show that the real capture is slow."}, "known_error": "A random sample, of 69 levels of 25 defects, was repeated in HSE06 in a cell about twice as large, at one k-point. In gaps over 2 eV the levels moved by 0.3% of the gap on average, the relaxation energies by 1.5% of their mean and the barriers by 5% of theirs. In narrower gaps those were 1.3%, 7% and 27%, the last mostly in a few cases. Cross-sections typically moved under twofold, but at worst by over 10⁵ (in Ge). By the later, fuller set of those repeats, about one in nine distances between the minima, and one in seven Huang–Rhys factors, moved by 10% or more. Searching 26 crossings in all coordinates changed their barriers by about 20% of their mean, and lowered 5 by over 0.1 eV. In a small cell, VASP's HSE06 repeated 172 sums of the two relaxation energies to 0.3% of their mean in the wider gaps, and to 0.5% in the narrower. In one more it ended in another electronic state, and was 55% higher. A barrier that rests on an extended curve is rough. Searching 61 defects again, with three times the random moves, found a lower state at 7 of their 183 stable charges (4%).", "definitions": "Q is the mass-weighted distance along the straight line from the higher charge's minimum (x = 0) to the lower's (x = 1). A charge's relaxation energy is its energy at the other's structure above its own minimum. Its phonon energy is from the cell's curvature along Q about that minimum, and its Huang–Rhys factor counts the phonons in its relaxation. A barrier on the curves is the least classical energy at which the two states meet, with the carrier at its band's edge. Tunnelling or a crossing off the line can make a real activation energy far lower, and a repulsive centre's field adds to it. Marcus's is (released − λ)²/4λ, for the mean relaxation energy λ, where the two are within twofold. A capture is inverted if it releases more than the final charge's relaxation energy. Light's energies are vertical ones, between the level and that band's edge. They're given where they lie in the gap and both charges keep the carrier on the defect, and don't show that it glows. A width is at half height, for a Gaussian. It takes one vibration along the line for all those in the cell, and so is narrower than they would give wherever soft and stiff ones both take part. A cross-section is for direct capture by many phonons alone, into one final structure, and is the coefficient over √(3kT/m), with the density-of-states mass. It leaves out capture through excited or hydrogen-like states, other vibrations, Auger capture and light, so a real one can be far larger. The carrier is taken to be in its band, though many oxides trap holes by themselves. A host's atom between the sites, with an empty site beside it, has sometimes just swung aside by about 1 Å, with its bonds whole. A small v is a vacancy.", "notes_with_values_in_HSE06_unless_they_name_another_method": ["In this host HSE06 traps a hole with no defect, about 0.35 eV from its band's edge. So a defect binds one only by as much as its level is deeper than that.", "Some of these results are doubtful; see the notes after them."], "band_gap_eV": {"HSE06": 5.62, "DD-r²SCAN": 6.33, "HISS": 6.49, "r²SCAN": 4.47}, "level_above_valence_band_eV": {"HSE06": 0.55, "DD-r²SCAN": 0.96, "HISS": 1.1, "r²SCAN": -0.13}, "distance_between_the_minima_u½Å": {"HSE06": 2.88, "DD-r²SCAN": 2.93, "HISS": 3.02, "r²SCAN": 2.31}, "longest_move_of_an_atom_Å": {"HSE06": 0.17, "DD-r²SCAN": 0.17, "HISS": 0.18, "r²SCAN": 0.13}, "part_of_each_relaxation_energy_from_ions_beyond_the_cell_eV": 0.29, "states": [{"charge": 1, "net_spin_μB": 2, "structure_in_HSE06": "One Sc lies on a 7-fold site of Hf, with 6 O at 2.00 to 2.25 Å. One Si lies 0.43 Å from a 7-fold site of Hf, with 6 O at 1.76 to 1.88 Å. Those two atoms are 4.19 Å apart.", "relaxation_is_a_rough_one_from_an_extended_curve_in": "HSE06, DD-r²SCAN and r²SCAN", "relaxation_energy_eV": {"HSE06": 1.07, "DD-r²SCAN": 1.21, "HISS": 1.37, "r²SCAN": 0.73}, "phonon_energy_meV": {"HSE06": 30, "DD-r²SCAN": 31, "HISS": 32, "r²SCAN": 24}, "Huang_Rhys_factor": {"HSE06": 30.0, "DD-r²SCAN": 33.0, "HISS": 38.0, "r²SCAN": 22.0}}, {"charge": 0, "net_spin_μB": 1, "structure_in_HSE06": "One Sc lies on a 7-fold site of Hf, with 7 O at 2.04 to 2.80 Å. One Si lies 0.43 Å from a 7-fold site of Hf, with 6 O at 1.76 to 1.88 Å. Those two atoms are 4.14 Å apart.", "relaxation_energy_eV": {"HSE06": 1.25, "DD-r²SCAN": 1.3, "HISS": 1.41, "r²SCAN": 0.9}, "phonon_energy_meV": {"HSE06": 33, "DD-r²SCAN": 33, "HISS": 34, "r²SCAN": 33}, "Huang_Rhys_factor": {"HSE06": 33.0, "DD-r²SCAN": 34.0, "HISS": 37.0, "r²SCAN": 22.0}}], "electron_capture": {"reaction": "Sc_Hf–Si_Hf(+1) + e⁻ → Sc_Hf–Si_Hf(0)", "centre": "attractive", "energy_released_eV": {"HSE06": 5.07, "DD-r²SCAN": 5.37, "HISS": 5.39, "r²SCAN": 4.6}, "barrier_rests_on_an_extended_curve_in": "HSE06, DD-r²SCAN, HISS and r²SCAN", "barrier_on_the_curves_eV": {"HSE06": "over 2.5", "DD-r²SCAN": "over 2.5", "HISS": "over 2.5", "r²SCAN": "over 2.5"}, "Marcus's_barrier_eV": {"HSE06": "over 2.5", "DD-r²SCAN": "over 2.5", "HISS": "over 2.5", "r²SCAN": "over 2.5"}, "emitted_light_eV": {"HSE06": 3.82, "DD-r²SCAN": 4.07, "HISS": 3.98, "r²SCAN": 3.69}, "its_width_at_0_K_eV": {"HSE06": 0.53, "DD-r²SCAN": 0.54, "HISS": 0.56, "r²SCAN": 0.5}, "doubts_on_the_cross_section": "In HSE06 the capture releases over three times its relaxation energy, where one vibration gives far too little, and other routes usually take over. An attractive centre often captures much faster through its hydrogen-like states.", "direct_multiphonon_cross_section_at_300_K_cm²": {"HSE06": "under 1e-24", "DD-r²SCAN": "under 1e-24", "HISS": "under 1e-24", "r²SCAN": "under 1e-24"}, "in_HSE06": {"coupling_eV_per_u½Å": 0.009, "coupling_taken_at": "Sc_Hf–Si_Hf(+1)", "Sommerfeld_factor_at_300_K": 9.2}}, "hole_capture": {"reaction": "Sc_Hf–Si_Hf(0) + h⁺ → Sc_Hf–Si_Hf(+1)", "centre": "neutral", "energy_released_eV": {"HSE06": 0.55, "DD-r²SCAN": 0.96, "HISS": 1.1, "r²SCAN": -0.13}, "barrier_rests_on_an_extended_curve_in": "HSE06, DD-r²SCAN and r²SCAN", "barrier_on_the_curves_eV": {"HSE06": 0.08, "DD-r²SCAN": 0.01, "HISS": 0.02}, "Marcus's_barrier_eV": {"HSE06": 0.08, "DD-r²SCAN": 0.02, "HISS": 0.02, "r²SCAN": 0.27}, "absorbed_light_that_frees_the_carrier_eV": {"HSE06": 1.79, "DD-r²SCAN": 2.26, "HISS": 2.51, "r²SCAN": 0.77}, "direct_multiphonon_cross_section_at_300_K_cm²": {"HSE06": 7.7e-16, "DD-r²SCAN": 7.3e-15, "HISS": 7e-15, "r²SCAN": 2.1e-19}, "its_range_among_the_hybrids_in_decades": 1.0, "in_HSE06": {"coupling_eV_per_u½Å": 0.022, "coupling_taken_at": "Sc_Hf–Si_Hf(+1)", "Sommerfeld_factor_at_300_K": 1.0, "coefficient_at_300_K_cm³_per_s": 5.7e-09, "cross_section_cm²": {"150 K": 4.8e-16, "450 K": 1e-15}, "its_activation_energy_near_300_K_eV": 0.02}}, "agreement_between_methods": {"the_level_lies": {"in the gap's lower half": "HSE06, DD-r²SCAN and HISS", "outside the gap": "r²SCAN"}, "the_lower_barrier_on_the_curves_is": {"the hole's": "HSE06, DD-r²SCAN, HISS and r²SCAN"}, "the_electron's_capture_is": {"inverted": "HSE06, DD-r²SCAN, HISS and r²SCAN"}, "the_hole's_capture_is": {"not inverted": "HSE06, DD-r²SCAN, HISS and r²SCAN"}, "range_of_λ_among_the_hybrids_as_percent_of_its_mean": 18}, "atoms_in_HSE06": {"orbital_that_takes_the_carrier": "By Löwdin's projections at x = 0.5 and one k-point, which can make like atoms differ, it has 67% on O11 (mostly p) and 5% on O14 (mostly p), and 4% on the half of the atoms that is furthest from the defect.", "bonds_and_near_distances_that_change_most_Å_from_+1_to_0": ["Zr1–O11 2.271 → 2.098", "O11–Hf1 2.336 → 2.176", "O15–Zr1 2.216 → 2.362", "O10–Sc1 2.119 → 2.247", "O11–Sc1 2.152 → 2.037", "Hf1–O16 2.254 → 2.330"], "columns": "atom | place at x = 0, in Å from the defect's middle | move to x = 1, in Å | moments at x = 0 and 1, in μB | Bader charges likewise", "nearest_atoms": ["Sc1 | -1.50 -1.47 -0.05 | -0.07 0.14 -0.06 | 0.01 0.01 | 2.17 2.18", "Si1 | 1.50 1.47 0.05 | 0.00 0.01 0.01 | 0.01 0.01 | 3.29 3.29", "O1 | 0.65 0.24 -0.88 | -0.03 0.02 0.01 | 0.68 0.69 | -1.04 -1.03", "O2 | 0.11 2.36 0.77 | 0.00 0.01 0.00 | 0.00 0.01 | -1.49 -1.49", "O3 | 1.70 0.45 1.53 | -0.01 0.00 0.00 | 0.00 0.00 | -1.48 -1.48", "O4 | 2.53 2.62 1.01 | 0.00 0.00 0.00 | 0.00 0.00 | -1.47 -1.48", "O5 | 2.01 2.59 -1.33 | 0.00 0.01 0.01 | 0.00 0.00 | -1.48 -1.48", "O6 | 2.83 0.43 -0.76 | -0.01 0.00 0.00 | 0.25 0.23 | -1.32 -1.33", "O7 | -2.86 -2.36 1.11 | -0.02 0.04 -0.03 | 0.00 0.00 | -1.36 -1.37", "O8 | -0.91 -0.30 1.57 | 0.00 -0.01 0.05 | 0.02 0.00 | -1.34 -1.34", "O9 | -0.35 -2.52 -1.46 | -0.03 0.04 -0.01 | 0.00 0.00 | -1.41 -1.41", "O10 | -0.20 -2.69 1.09 | -0.01 0.02 -0.02 | 0.00 0.00 | -1.37 -1.38", "O11 | -2.27 0.33 -0.96 | -0.03 0.05 0.00 | 0.82 0.02 | -0.84 -1.38", "O12 | -3.06 -2.30 -1.45 | -0.04 -0.06 -0.02 | 0.03 0.00 | -1.37 -1.38", "O13 | -0.67 2.56 -1.66 | 0.01 0.06 -0.02 | 0.04 0.01 | -1.29 -1.31", "O14 | -4.92 -0.26 -0.95 | -0.06 -0.02 0.01 | 0.04 0.00 | -1.36 -1.38", "Hf1 | -4.17 1.44 -0.16 | 0.09 -0.06 -0.03 | 0.00 0.00 | 2.77 2.77", "Zr1 | -1.79 1.45 -2.88 | -0.03 -0.07 0.14 | 0.01 0.00 | 2.72 2.73", "O15 | -0.19 2.39 -4.09 | 0.02 0.01 0.00 | 0.00 0.00 | -1.38 -1.38", "O16 | -5.75 2.41 -1.44 | 0.01 0.00 -0.03 | 0.00 0.00 | -1.38 -1.38"]}, "curves_in_HSE06": {"columns": "x | Q in u½Å | the cell's energy in eV above its own minimum, of Sc_Hf–Si_Hf(+1) | of Sc_Hf–Si_Hf(0). Brackets mark a point that the curve leaves out, as one charge's electrons are changing their state there or before it, and a dash one that wasn't obtained.", "points": ["-1.67 | -4.83 | 2.605 | –", "-1.24 | -3.56 | 1.403 | –", "-0.81 | -2.35 | 0.603 | (2.809)", "-0.40 | -1.16 | 0.146 | 1.804", "0.00 | 0.00 | 0.000 | 0.960", "0.25 | 0.72 | 0.055 | 0.554", "0.50 | 1.44 | 0.214 | 0.252", "0.75 | 2.16 | 0.457 | 0.065", "1.00 | 2.88 | (0.626) | 0.000", "1.37 | 3.95 | (0.759) | 0.152", "1.73 | 4.99 | (1.199) | 0.617", "2.08 | 6.00 | (1.975) | 1.419", "2.44 | 7.02 | (3.151) | 2.624"]}, "host_crystal": {"primitive_cell_Å": ["0.0000 5.0511 0.0000", "-0.0077 0.0000 5.0781", "5.2654 0.0000 -0.0080"], "supercell_matrix": [[-2, 1, -1], [1, -2, -1], [-1, -2, 1]], "nearest_image_Å": 12.5, "means_over_directions_in_r²SCAN": {"optical_permittivity": 4.88, "static_permittivity": 23.6, "mean_longitudinal_optical_phonon_meV": 83}, "masses_of_one_band_and_valley_in_HSE06": {"electron": {"density_of_states": 1.8, "harmonic_mean": 1.8}, "hole": {"density_of_states": 2.5, "harmonic_mean": 1.7}}}, "notes_on_the_results": {"notes_with_values_in_HSE06_unless_they_name_another_method": ["The search for starts, in HSE06 or r²SCAN, met a state well under its own lowest Sc_Hf–Si_Hf(+1), at this charge or another, in which the host had rearranged further or another defect had formed. That state wasn't taken as a start.", "The search for starts, in HSE06 or r²SCAN, met a state well under its own lowest Sc_Hf–Si_Hf(0), at this charge or another, in which the host had rearranged further or another defect had formed. That state wasn't taken as a start.", "In r²SCAN the level lies outside the gap, so one of the two charges would give up its carrier to a band.", "With no defect, this host traps two holes in HSE06 as an O–O bond, and this level is little deeper than that, if at all. "]}, "run_times": ["HSE06 relaxation and search for lower electronic states in our DFT code, 3 runs (144 atoms): 36 to 51 s each on one H100.", "HSE06 in our DFT code: both charges' relaxations, the points of both curves, and the searches for lower electronic states (144 atoms): 284 s on one H100.", "HSE06 relaxation of the perfect supercell, and band edges in the primitive cell, in our DFT code (144 atoms): 24 s on one H200.", "HSE06 electron–phonon couplings with the band edges in our DFT code (144 atoms): 102 s on one H100.", "DD-r²SCAN in our DFT code: both charges' relaxations, the points of both curves, and the searches for lower electronic states (144 atoms): 400 s on one H100.", "DD-r²SCAN relaxation of the perfect supercell, and band edges in the primitive cell, in our DFT code (144 atoms): 24 s on one H200.", "HISS in our DFT code: both charges' relaxations, the points of both curves, and the searches for lower electronic states (144 atoms): 363 s on one H100.", "HISS relaxation of the perfect supercell, and band edges in the primitive cell, in our DFT code (144 atoms): 34 s on one H200.", "r²SCAN in our DFT code: both charges' relaxations, the points of both curves, and the searches for lower electronic states (144 atoms): 1,242 s on 32 vCPUs (Intel Xeon 6975P-C).", "r²SCAN relaxation of the perfect supercell, and band edges in the primitive cell, in our DFT code (144 atoms): 17 s on 32 vCPUs (AMD EPYC)."]}